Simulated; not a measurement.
{"formula": "Pb2Sn3Se6", "space_group": "C2/m", "property": "Bader charges", "method": {"name": "r²SCAN+rVV10, with Bader's analysis of the density", "program": "our DFT code", "known_error": "In our tests on over 100 crystals, our DFT code's and VASP's mean charges of an element differed by 0.01 e in the median, and by about 0.3 e at most, in perchlorates, where our DFT code's match a calculation with all the electrons."}, "notes": ["Sites are numbered by element in the order of the structure's list, and are given only where an element's atoms differ by 0.05 e or more.", "A Bader charge is not an oxidation state: in a salt it's usually smaller, and in an alloy it also counts how the atoms share the space.", "Our own script averages the atoms' charges, and gives any maximum of the density on a bond between two like atoms of a non-metal or metalloid to those atoms.", "Electrons between the atoms, as in an electride, count as an atom's unless the density has a maximum there.", "The values leave out spin–orbit coupling."], "caution": "The crystal's structure or ground state is in some doubt; see the notes after the results.", "values": {"mean_charges_e": {"Pb": 0.91, "Sn": 1.08, "Se": -0.84}, "charges_of_unlike_sites_e": {"Sn1": 1.31, "Sn2": 0.96}, "mean_basin_volumes_Å3": {"Pb": 26.5, "Sn": 21.7, "Se": 33.0}}, "structure": {"cell": {"a": 7.392, "b": 12.158, "c": 7.453, "beta": 107.66}, "sites": [["Pb", "4g", 0, 0.1684, 0], ["Sn", "2c", 0, 0, 0.5], ["Sn", "4h", 0, 0.3302, 0.5], ["Se", "4i", 0.2171, 0, 0.2531], ["Se", "8j", 0.2254, 0.1587, 0.7213]], "relaxed_in": "r²SCAN+rVV10", "starting_structure": "a calculated one from the Alexandria database"}, "ground_state": {"method": "r²SCAN+rVV10", "program": "our DFT code", "energy_above_hull_meV_per_atom": 68, "magnetic_order": "none"}, "notes_on_the_results": {"notes": ["The remaining notes are on the crystal's structure and ground state.", "The ground state's bands, in r²SCAN+rVV10, touch or overlap only slightly, and that functional can close a real gap."]}, "run_times": {"this_property": ["Our DFT code, r²SCAN+rVV10 single point with Bader charges (11 atoms, 288 k-points): 11 s on 16 vCPUs (AMD EPYC)."]}}